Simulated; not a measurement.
{"series": "Capture at the (0/-1) level of Mg_Ga in wurtzite GaN, alone and with a neighbouring defect", "what_changes": "the neighbour", "about": "These values are gathered from the members' own records, and the series may have further members that aren't given here. A pair of members is compared in the methods that have both. The methods disagree on it if two put it in opposite orders, each by more than any stated margin, and it's otherwise too close to tell if one is within that margin. Signs are counted likewise. A percentage is null where the mean size is within the margin. Agreement between methods doesn't show that they're right.", "quantities": [{"quantity": "the level above the valence band, in eV", "methods_and_checks": ["DFT, in supercells of 120 to 224 sites, with the screened hybrid HSE06, r²SCAN with 1/ε∞ of exact exchange (DD-r²SCAN), the middle-range hybrid HISS and plain r²SCAN. Each has its own band edges and its own curves, along the line between the two charges' minima. A small v is a vacancy. HSE06's levels passed their lab check, missing 55 measured ones, mostly in Si, Ge and GaN, by 0.13 eV on average (10% of the gap), while HISS's and r²SCAN's failed it. HSE06's differences within a host missed by 0.14 eV, nearly their own mean size, its only three in oxides were about 0.4 eV too shallow, and no gate oxide or silicon nitride was checked."], "members": [{"member": "Be_Ga–Mg_Ga", "note": "0 is never the stable charge. Its own record has further notes. It's outside the gap in r²SCAN.", "DD-r²SCAN": 0.29, "HISS": 0.58}, {"member": "B_Ga–Mg_Ga", "note": "Its own record has further notes.", "HSE06": 0.6, "DD-r²SCAN": 1.0, "HISS": 1.2}, {"member": "F_N–Mg_Ga", "note": "0 is never the stable charge. Its own record has further notes. In F_N–Mg_Ga(-1), F has left its site.", "HSE06": 2.84, "DD-r²SCAN": 3.12, "HISS": 3.35, "r²SCAN": 2.26}, {"member": "Mg_Ga–F_i", "note": "Its own record has further notes.", "HSE06": 1.28, "HISS": 1.57}, {"member": "Al_Ga–Mg_Ga", "DD-r²SCAN": 0.38}, {"member": "Mg_Ga–P_N", "note": "Its own record has further notes.", "HSE06": 1.07, "DD-r²SCAN": 1.3, "HISS": 1.38, "r²SCAN": 0.65}, {"member": "Ca_Ga–Mg_Ga", "HSE06": 0.38, "HISS": 0.74, "r²SCAN": 0.12}, {"member": "Mg_Ga–Sc_Ga", "DD-r²SCAN": 0.38}, {"member": "Mg_Ga–Mn_Ga", "HSE06": 1.32, "DD-r²SCAN": 1.47, "HISS": 1.31, "r²SCAN": 1.24}, {"member": "Fe_Ga–Mg_Ga", "HSE06": 0.57, "DD-r²SCAN": 0.73, "HISS": 0.65, "r²SCAN": 0.53}, {"member": "Mg_Ga–Zn_Ga", "note": "Its own record has further notes.", "HSE06": 0.21, "DD-r²SCAN": 0.41}, {"member": "As_N–Mg_Ga", "note": "Its own record has further notes.", "HSE06": 1.31, "DD-r²SCAN": 1.52, "HISS": 1.61, "r²SCAN": 0.86}, {"member": "Cd_Ga–Mg_Ga", "HSE06": 0.36, "DD-r²SCAN": 0.59, "HISS": 0.59}, {"member": "In_Ga–Mg_Ga", "HSE06": 0.12, "DD-r²SCAN": 0.37}]}, {"quantity": "the mean of the two charges' relaxation energies, in eV", "methods_and_checks": ["DFT, in supercells of 120 to 224 sites, with the screened hybrid HSE06, r²SCAN with 1/ε∞ of exact exchange (DD-r²SCAN), the middle-range hybrid HISS and plain r²SCAN. Each has its own band edges and its own curves, along the line between the two charges' minima. A small v is a vacancy. These missed their lab check: 20 in HSE06, mostly in GaN, were too large by 0.17 eV on average (53% of their mean), as an offset and not a factor, though changes within a host were good to 28%."], "members": [{"member": "Be_Ga–Mg_Ga", "note": "0 is never the stable charge. Its own record has further notes. HSE06's, HISS's and r²SCAN's rest on an extended curve. In HSE06 and DD-r²SCAN the relaxation energy of Be_Ga–Mg_Ga(0) is from a calculated point that the curves leave out, where the carrier has partly spread.", "HSE06": 2.06, "DD-r²SCAN": 2.05, "HISS": 2.58}, {"member": "B_Ga–Mg_Ga", "note": "Its own record has further notes. HSE06's, DD-r²SCAN's, HISS's and r²SCAN's rest on an extended curve.", "HISS": 1.62}, {"member": "F_N–Mg_Ga", "note": "0 is never the stable charge. Its own record has further notes. In F_N–Mg_Ga(-1), F has left its site. HSE06's, DD-r²SCAN's and r²SCAN's rest on an extended curve.", "HSE06": 1.19, "DD-r²SCAN": 1.24, "r²SCAN": 1.09}, {"member": "Mg_Ga–F_i", "note": "Its own record has further notes. HSE06's, DD-r²SCAN's, HISS's and r²SCAN's rest on an extended curve. In r²SCAN the relaxation energy of Mg_Ga–F_i(0) is from a calculated point that the curves leave out, where the carrier has partly spread.", "HSE06": 2.94, "DD-r²SCAN": 3.02, "HISS": 3.5}, {"member": "Al_Ga–Mg_Ga", "note": "HSE06's, DD-r²SCAN's and HISS's rest on an extended curve.", "HISS": 0.79}, {"member": "Mg_Ga–P_N", "note": "Its own record has further notes.", "HSE06": 0.5, "DD-r²SCAN": 0.53, "HISS": 0.6, "r²SCAN": 0.41}, {"member": "Ca_Ga–Mg_Ga", "note": "HSE06's and DD-r²SCAN's rest on an extended curve.", "HSE06": 0.55, "DD-r²SCAN": 0.59}, {"member": "Mg_Ga–Sc_Ga", "note": "HSE06's, DD-r²SCAN's and HISS's rest on an extended curve."}, {"member": "Mg_Ga–Mn_Ga", "HSE06": 0.66, "DD-r²SCAN": 0.65, "HISS": 0.69, "r²SCAN": 0.59}, {"member": "Fe_Ga–Mg_Ga", "note": "r²SCAN's rests on an extended curve.", "HISS": 0.52, "r²SCAN": 0.42}, {"member": "Mg_Ga–Zn_Ga", "note": "Its own record has further notes. DD-r²SCAN's and HISS's rest on an extended curve.", "HSE06": 0.18, "HISS": 0.72}, {"member": "As_N–Mg_Ga", "note": "Its own record has further notes.", "HSE06": 0.52, "HISS": 0.6}, {"member": "Cd_Ga–Mg_Ga", "note": "HSE06's and DD-r²SCAN's rest on an extended curve.", "DD-r²SCAN": 0.38, "HISS": 0.53}, {"member": "In_Ga–Mg_Ga", "note": "HSE06's, DD-r²SCAN's and HISS's rest on an extended curve.", "HISS": 0.74}]}, {"quantity": "the classical barrier to capturing an electron, in eV, where the level is in the gap and the curves give one under 2.5", "methods_and_checks": ["DFT, in supercells of 120 to 224 sites, with the screened hybrid HSE06, r²SCAN with 1/ε∞ of exact exchange (DD-r²SCAN), the middle-range hybrid HISS and plain r²SCAN. Each has its own band edges and its own curves, along the line between the two charges' minima. A small v is a vacancy. These missed their lab check: half of 16 in HSE06 were 0.12 to 2.3 eV where the measured activation energy is under 0.09, so a high one doesn't show that the real capture is slow."], "members": [{"member": "Be_Ga–Mg_Ga", "note": "0 is never the stable charge. Its own record has further notes. HSE06's and DD-r²SCAN's rest on an extended curve. In HISS the carrier moves to other atoms on the way to the conduction band, and the curves follow it.", "HSE06": 0.06, "DD-r²SCAN": 0.01, "HISS": 0.02}, {"member": "B_Ga–Mg_Ga", "note": "Its own record has further notes."}, {"member": "F_N–Mg_Ga", "note": "0 is never the stable charge. Its own record has further notes. In F_N–Mg_Ga(-1), F has left its site.", "HISS": 0.08}, {"member": "Mg_Ga–F_i", "note": "Its own record has further notes."}, {"member": "Al_Ga–Mg_Ga"}, {"member": "Mg_Ga–P_N", "note": "Its own record has further notes."}, {"member": "Ca_Ga–Mg_Ga", "note": "HSE06's, DD-r²SCAN's and HISS's rest on an extended curve."}, {"member": "Mg_Ga–Sc_Ga"}, {"member": "Mg_Ga–Mn_Ga", "note": "DD-r²SCAN's and HISS's rest on an extended curve.", "r²SCAN": 0.09}, {"member": "Fe_Ga–Mg_Ga"}, {"member": "Mg_Ga–Zn_Ga", "note": "Its own record has further notes. HSE06's is over 2.5. HISS's rests on an extended curve."}, {"member": "As_N–Mg_Ga", "note": "Its own record has further notes."}, {"member": "Cd_Ga–Mg_Ga", "note": "HSE06's is over 2.5."}, {"member": "In_Ga–Mg_Ga"}]}, {"quantity": "the classical barrier to capturing a hole, in eV, where the level is in the gap and the curves give one under 2.5", "methods_and_checks": ["DFT, in supercells of 120 to 224 sites, with the screened hybrid HSE06, r²SCAN with 1/ε∞ of exact exchange (DD-r²SCAN), the middle-range hybrid HISS and plain r²SCAN. Each has its own band edges and its own curves, along the line between the two charges' minima. A small v is a vacancy. These missed their lab check: half of 16 in HSE06 were 0.12 to 2.3 eV where the measured activation energy is under 0.09, so a high one doesn't show that the real capture is slow."], "members": [{"member": "Be_Ga–Mg_Ga", "note": "0 is never the stable charge. Its own record has further notes. HSE06's and DD-r²SCAN's rest on an extended curve."}, {"member": "B_Ga–Mg_Ga", "note": "Its own record has further notes. HSE06's, DD-r²SCAN's, HISS's and r²SCAN's rest on an extended curve."}, {"member": "F_N–Mg_Ga", "note": "0 is never the stable charge. Its own record has further notes. In F_N–Mg_Ga(-1), F has left its site. HISS's and r²SCAN's rest on an extended curve."}, {"member": "Mg_Ga–F_i", "note": "Its own record has further notes."}, {"member": "Al_Ga–Mg_Ga", "note": "HSE06's, DD-r²SCAN's and HISS's rest on an extended curve.", "HSE06": 0.04, "DD-r²SCAN": 0.02, "HISS": 0.02}, {"member": "Mg_Ga–P_N", "note": "Its own record has further notes. DD-r²SCAN's, HISS's and r²SCAN's rest on an extended curve.", "r²SCAN": 0.07}, {"member": "Ca_Ga–Mg_Ga", "note": "HSE06's, DD-r²SCAN's and HISS's rest on an extended curve.", "HSE06": 0.01, "DD-r²SCAN": 0.01, "HISS": 0.0, "r²SCAN": 0.0}, {"member": "Mg_Ga–Sc_Ga", "note": "HSE06's, DD-r²SCAN's and HISS's rest on an extended curve.", "HSE06": 0.05, "DD-r²SCAN": 0.0, "HISS": 0.02}, {"member": "Mg_Ga–Mn_Ga", "note": "HSE06's, DD-r²SCAN's, HISS's and r²SCAN's rest on an extended curve."}, {"member": "Fe_Ga–Mg_Ga", "note": "HSE06's, DD-r²SCAN's, HISS's and r²SCAN's rest on an extended curve.", "HSE06": 0.03, "HISS": 0.02, "r²SCAN": 0.02}, {"member": "Mg_Ga–Zn_Ga", "note": "Its own record has further notes. HSE06's, DD-r²SCAN's and HISS's rest on an extended curve.", "HSE06": 0.0, "DD-r²SCAN": 0.07, "HISS": 0.02, "r²SCAN": 0.0}, {"member": "As_N–Mg_Ga", "note": "Its own record has further notes. HSE06's, DD-r²SCAN's, HISS's and r²SCAN's rest on an extended curve."}, {"member": "Cd_Ga–Mg_Ga", "note": "HSE06's, DD-r²SCAN's, HISS's and r²SCAN's rest on an extended curve.", "HSE06": 0.01, "DD-r²SCAN": 0.08, "HISS": 0.01, "r²SCAN": 0.0}, {"member": "In_Ga–Mg_Ga", "note": "HSE06's, DD-r²SCAN's and HISS's rest on an extended curve.", "HSE06": 0.04, "DD-r²SCAN": 0.0, "HISS": 0.02}]}]}